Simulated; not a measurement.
{"formula": "MgGaAlTe2Se2", "space_group": "P1", "property": "relaxed structure and formation energy", "method": {"name": "r²SCAN+rVV10", "program": "dft", "known_error": "On compounds with a large volume per atom in our tests, it missed measured formation enthalpies by 0.06 eV per atom and volumes by 1.7% on average. Its competing phases and elements may have used any of our builds. Put on one zero, their energies agreed within 0.13 meV per atom in nine of ten, but about one magnetic run in fifty ended in another state."}, "notes": ["A learned potential took the relaxation's first steps, and DFT finished it. No distortion of lower symmetry was looked for, except any that an order of spins or orbitals brings, so the crystal may be unstable against one.", "The values with spin–orbit coupling rest on a further run, with no atom moved. All the others leave it out.", "The hull is built from a list of measured and predicted phases of these elements, in the same method. Most of those were relaxed by a learned potential and then loosely by DFT, which in a few left the potential's cell as it was.", "A label such as Te1 counts that element's sites, in the structure's order.", "Our list of phases has no other structure of this formula, so none was compared.", "The gap in r²SCAN+rVV10 is typically 20 to 30% too narrow, by our tests."], "values": {"formation_energy_eV_per_atom": -0.819, "energy_above_hull_meV_per_atom": 45, "cohesive_energy_eV_per_atom": 3.53, "band_gap_eV": 2.13, "gap_is_direct": false, "least_direct_gap_eV": 2.36, "density_g_per_cm3": 4.44, "volume_Å3_per_atom": 28.54, "magnetic_order": "none", "formation_energy_with_spin_orbit_eV_per_atom": -0.814, "band_gap_with_spin_orbit_eV": 2.07, "least_direct_gap_with_spin_orbit_eV": 2.21, "dimensions_of_bonding": 3, "is_polar": true, "nearest_neighbours_Å": {"Al–Se": 2.41, "Ga–Se": 2.43, "Mg–Se": 2.58, "Ga–Te": 2.61}, "neighbours": {"Mg": "2 Se at 2.58 Å and 2 Te at 2.79 and 2.80 Å [MgSe₂Te₂ tetrahedron, angles 103 to 114°]", "Ga": "2 Se at 2.43 and 2.44 Å and 2 Te at 2.61 Å [GaSe₂Te₂ tetrahedron, angles 105 to 113°]", "Al": "2 Se at 2.41 Å and 2 Te at 2.62 Å [AlSe₂Te₂ tetrahedron, angles 100 to 119°]", "Te1 and Te2": "1 Ga at 2.61 Å, 1 Al at 2.62 Å and 1 Mg at 2.79 to 2.80 Å", "Se1 and Se2": "1 Al at 2.41 Å, 1 Ga at 2.43 to 2.44 Å and 1 Mg at 2.58 Å"}, "shortest_distances_of_other_pairs_Å": {"Mg–Al": 3.95, "Ga–Al": 3.97}, "lowest_mixture_of_other_formulas": [{"formula": "MgAl2Se4", "space_group": "I-4", "share_of_atoms": 0.375, "formation_energy_eV_per_atom": -1.151, "structure_is_by_analogy": true}, {"formula": "Ga2Te3", "space_group": "Cc", "share_of_atoms": 0.357, "formation_energy_eV_per_atom": -0.382, "structure_is_from": "the Materials Project"}, {"formula": "MgSe", "space_group": "Fm-3m", "share_of_atoms": 0.143, "formation_energy_eV_per_atom": -1.473, "structure_is_from": "the Materials Project"}, {"formula": "MgAl2Te4", "space_group": "I-4", "share_of_atoms": 0.125, "formation_energy_eV_per_atom": -0.688, "structure_is_by_analogy": true}], "energy_above_that_mixture_meV_per_atom": 45}, "structure": {"cell": {"a": 5.929, "b": 5.993, "c": 6.935, "alpha": 114.31, "beta": 114.51, "gamma": 90.22}, "sites": [["Mg", "1a", 0, 0, 0], ["Ga", "1a", 0.5007, 0.4612, 0.0058], ["Al", "1a", 0.7255, 0.2263, 0.5034], ["Te", "1a", 0.1303, 0.5826, 0.7235], ["Te", "1a", 0.8858, 0.8428, 0.2822], ["Se", "1a", 0.3891, 0.3687, 0.2694], ["Se", "1a", 0.5996, 0.1052, 0.7407]], "relaxed_in": "r²SCAN+rVV10", "before_relaxation": {"source": "a calculated one from the Open Quantum Materials Database", "space_group": "P1", "cell": {"a": 6.027, "b": 6.074, "c": 7.01, "alpha": 114.02, "beta": 114.63, "gamma": 90.21}, "sites": [["Mg", "1a", 0, 0, 0], ["Ga", "1a", 0.4993, 0.4631, 0.0032], ["Al", "1a", 0.7264, 0.2278, 0.5019], ["Te", "1a", 0.1267, 0.5839, 0.7201], ["Te", "1a", 0.8839, 0.8447, 0.2826], ["Se", "1a", 0.3878, 0.3658, 0.2663], ["Se", "1a", 0.603, 0.1088, 0.741]]}}, "notes_on_the_results": {"notes": ["Through its 2 Te and 2 Se, Mg shares corners with 4 Ga and 4 Al. Through its 2 Te and 2 Se, Ga shares corners with 4 Mg and 4 Al. Through its 2 Te and 2 Se, Al shares corners with 4 Mg and 4 Ga.", "The formation energy is relative to hcp Mg, α-Ga, fcc Al, trigonal Te and trigonal Se.", "No moments survive from a start with parallel spins.", "The band gap is indirect, from a point near k = (0, 0.29, 0.11) to the zone-boundary point k = (0, 0, 0.5). The least direct gap lies at Γ. Here k is in the reciprocal axes of the conventional cell."]}, "run_times": {"relaxation_and_ground_state": ["The learned potential PET-MAD, first guess at the structure, which DFT may not use (7 atoms): 17 s on 4 vCPUs (AMD EPYC).", "r²SCAN+rVV10 single point, 2 runs (7 atoms): 11 s (36 k-points) and 22 s (4×4×4 k-mesh, spin-polarised) on 4 vCPUs (AMD EPYC).", "r²SCAN+rVV10 single point (7 atoms, 240 k-points): 15 s on 16 vCPUs (AMD EPYC).", "r²SCAN+rVV10 relaxation (7 atoms, 4×4×4 k-mesh, 6 steps): 13 s on 16 vCPUs (AMD EPYC).", "r²SCAN+rVV10 single point with band energies (7 atoms, 4×4×4 k-mesh, bands at 197 k-points): 17 s on 16 vCPUs (AMD EPYC).", "r²SCAN+rVV10 single point with band energies (7 atoms, 4×4×4 k-mesh, bands at 52 k-points): 22 s on 4 vCPUs (AMD EPYC).", "r²SCAN+rVV10+SOC single point with band energies (7 atoms, 36 k-points, bands at 12 k-points): 13 s on 16 vCPUs (AMD EPYC).", "Together these used 20 vCPU-minutes."]}}